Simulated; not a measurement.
{"formula": "Mn3O4", "space_group": "Pbcm", "property": "lattice thermal conductivity", "of": {"temperature_K": 600}, "method": {"name": "the phonons' Boltzmann equation with three-phonon, four-phonon and isotope scattering but none by spins, and wave-like tunnelling between branches, on forces from r²SCAN+U", "program": "The DFT code, phono3py 4.13 and FourPhonon 1.3, with our own scripts for the force constants", "known_error": "In our test of r²SCAN near 300 K on 7 crystals with such strongly damped phonons, it was typically a factor of 1.4 from the measured value, and mostly too low. None of those was a metal or a magnet, or held hydrogen."}, "notes": ["The conductivity is a mean over directions, for the perfect lattice as it is at 0 K, whether or not that survives to this temperature.", "The force constants were fitted to the forces in 26 randomly displaced supercells, with Born charges found by perturbation theory with PBEsol+U, on the crystal as relaxed in that, with a U of 3.9 eV on Mn.", "The forces are those of the antiferromagnetic state that was calculated, at 0 K. Heat that the spins carry is left out, and so is their scattering of phonons. That scattering would lower the lattice's part, above all where the spins are disordered. In our test at 300 K, MnF₂, MnO and MnTe, and NiO and Fe₂O₃ with a U, came out at 0.7 to 1.4 times their measured conductivities, but Cr₂O₃ at 3.4 times.", "The strongest bonds set the cubic forces' share, which says little of a loosely held atom.", "The carriers' medians are weighted by the heat that each mode carries, and that of the free path needn't be the product of the other two. These medians follow whichever modes still carry the heat, so more scattering can raise them.", "Branches are counted from the lowest at each wavevector.", "The phonons' mesh has 325 wavevectors, and a listed mode's share of the heat is that of all its equivalent wavevectors together. The modes nearest Γ also stand for the longer waves that the mesh misses, so their shares, and those of the lowest frequencies, depend on the mesh. The four-phonon rates are sampled at random, so the lifetime and share of a mode that is scattered mostly that way can be far off.", "Tunnelling between branches is in the conductivity, and is left out of the shares of the heat and of the medians.", "An element's sites are numbered in the order in which the structure lists them.", "The heat capacity and the diffusivity too are the vibrations' alone.", "Wavevectors q are in the reciprocal axes of the conventional cell.", "The remaining notes are on the crystal's structure and ground state.", "The measured crystal that matches it was made under high pressure, and may be only metastable at normal pressure.", "A real form can lie above another if it is made at high pressure or temperature. DFT can also misrank two forms, as r²SCAN puts rutile above anatase, and hcp Co above bcc.", "In our tests on oxides of divalent Mn or Ni, the gap in r²SCAN with a U was mostly too narrow, by up to 1.8 eV.", "r²SCAN+U can choose the wrong magnetic order, or give one to a crystal that really has none."], "caution": "Some of these results are doubtful; see the notes after them.", "values": {"conductivity_W_per_m_K": 2.5, "conductivity_by_axis_W_per_m_K": {"a": 2.4, "b": 2.3, "c": 2.7}, "isotopically_pure_conductivity_W_per_m_K": 2.5, "conductivity_in_100_nm_grains_W_per_m_K": 2.3, "conductivity_by_axis_within_one_100_nm_grain_W_per_m_K": {"a": 2.3, "b": 2.0, "c": 2.4}, "frequency_below_which_heat_is_carried_in_100_nm_grains_cm-1": {"50%": 102, "90%": 471}, "percent_of_heat_by_the_lowest_three_branches_in_100_nm_grains": 43, "lattice_thermal_diffusivity_mm2_per_s": 0.65, "isochoric_heat_capacity_MJ_per_m3_K": 3.81, "heat_carriers": {"median_free_path_nm": 4.0, "median_speed_km_per_s": 3.0, "median_lifetime_ps": 1.2, "percent_of_heat_capacity_that_carries_half_the_heat": 1.0}, "frequency_below_which_heat_is_carried_cm-1": {"50%": 82, "90%": 443}, "percent_of_heat_by_frequency_cm-1": {"0 to 100": 55, "100 to 200": 22, "200 to 300": 7, "300 to 400": 4, "400 to 500": 5, "500 to 600": 4, "over 600": 2}, "percent_of_heat_by_branch": {"1": 11, "2": 23, "3": 15, "4": 5, "5": 2, "6": 1, "7 to 84": 43}, "modes_that_carry_the_most_heat": [{"branch": 3, "at": "q = (0, 0, 1/5)", "equivalent_wavevectors": 2, "frequency_cm-1": 54, "speed_km_per_s": 7.6, "lifetime_ps": 10, "percent_of_heat": 5.4}, {"branch": 2, "at": "q = (1/13, 1/5, 0)", "equivalent_wavevectors": 4, "frequency_cm-1": 42, "speed_km_per_s": 3.9, "lifetime_ps": 17, "percent_of_heat": 4.6}, {"branch": 2, "at": "q = (0, 1/5, 0)", "equivalent_wavevectors": 2, "frequency_cm-1": 28, "speed_km_per_s": 4.1, "lifetime_ps": 17, "percent_of_heat": 2.5}, {"branch": 2, "at": "q = (0, 0, 1/5)", "equivalent_wavevectors": 2, "frequency_cm-1": 29, "speed_km_per_s": 4.0, "lifetime_ps": 17, "percent_of_heat": 2.5}, {"branch": 2, "at": "q = (0, 1/5, 1/5)", "equivalent_wavevectors": 4, "frequency_cm-1": 40, "speed_km_per_s": 3.9, "lifetime_ps": 9.0, "percent_of_heat": 2.3}, {"branch": 2, "at": "q = (1/13, 0, 1/5)", "equivalent_wavevectors": 4, "frequency_cm-1": 46, "speed_km_per_s": 4.2, "lifetime_ps": 6.9, "percent_of_heat": 2.2}, {"branch": 2, "at": "q = (1/13, 1/5, 1/5)", "equivalent_wavevectors": 8, "frequency_cm-1": 52, "speed_km_per_s": 3.9, "lifetime_ps": 4.1, "percent_of_heat": 2.0}, {"branch": 3, "at": "q = (0, 1/5, 0)", "equivalent_wavevectors": 2, "frequency_cm-1": 48, "speed_km_per_s": 6.7, "lifetime_ps": 4.9, "percent_of_heat": 2.0}], "heat_capacity_weighted_anharmonic_linewidth_percent_of_frequency": 5.9, "cubic_forces_at_classical_thermal_displacements_percent_of_harmonic": 21, "four_phonon_percent_of_heat_carrying_phonons_scattering": 19, "tunnelling_percent_of_conductivity": 33}, "structure": {"cell": {"a": 3.026, "b": 9.818, "c": 9.613}, "sites": [["Mn", "4d", 0.1918, 0.1437, 0.25], ["Mn", "8e", 0.2952, 0.6156, 0.5694], ["O", "4c", 0.125, 0.25, 0], ["O", "4d", 0.3049, 0.7989, 0.25], ["O", "8e", 0.2966, 0.5297, 0.1117]], "relaxed_in": "r²SCAN+U (U = 1.7 eV on Mn)", "starting_structure": "a measured one from the Crystallography Open Database"}, "ground_state": {"method": "r²SCAN+U", "program": "dft", "energy_above_hull_meV_per_atom": 42, "magnetic_order": "antiferromagnetic"}, "notes_on_the_results": {"notes": ["The conductivity would be 18% higher without four-phonon scattering, and 1% lower in the relaxation-time approximation.", "Our own correction for the longest sound waves, which phono3py's mesh samples poorly, gives 8% of the conductivity.", "The grains' walls are taken to scatter every phonon. The conductivity in grains includes 0.82 W/(m K) of tunnelling, which was calculated again with the walls' scattering added to the modes' widths. The values by axis within one grain include tunnelling.", "Tunnelling isn't calculated again for the mean values without four-phonon scattering and with one isotope of each element, but is held at 0.82 W/(m K).", "By the fitted force constants, the lowest optical mode at Γ is 66 cm⁻¹, moving the atoms mostly along a, with 62% of its kinetic energy on Mn (62% on Mn2) and 38% on O (30% on O3); and the lowest mode of the waves that double the cell, at q = (0, 0, 1/2), is 40 cm⁻¹, moving the atoms mostly along a, with 70% of its kinetic energy on Mn (51% on Mn2 and 19% on Mn1) and 30% on O (18% on O3). A mode can be low because its atoms are heavy, so these shares needn't show which atom is held most loosely.", "At 600 K its phonons are strongly damped. Heat then also shifts their frequencies, which is left out, and can change the value by a third or more.", "A separate calculation of its harmonic spectrum, by frozen waves, found no imaginary mode at its own wavevectors.", "The remaining notes are on the crystal's structure and ground state.", "The crystal lies 42 meV per atom above another structure of this formula, a measured one (COD 9001963) in space group I4_1/amd."]}, "run_times": {"this_property": ["Drawing of randomly displaced supercells: 5 s on 4 vCPUs (Intel Xeon).", "r²SCAN+U single point, 30 runs (spin-polarised): from 1.8 min (168 atoms, 6 k-points) to 14 min (280 atoms, 9 k-points) on 16 vCPUs, summing to 2.2 h.", "PBEsol+U single point, 2 runs (56 atoms, 16 k-points, spin-polarised): 32 to 40 s each on 4 vCPUs (AMD EPYC).", "PBEsol+U single point (56 atoms, 72 k-points, spin-polarised): 41 s on 16 vCPUs (AMD EPYC).", "PBEsol+U search for the lowest filling of the orbitals (56 atoms, 8 k-points, spin-polarised, light settings): 54 s on 4 vCPUs (AMD EPYC).", "PBEsol+U relaxation (56 atoms, 16 k-points, spin-polarised, 7 steps): 29 s on 16 vCPUs (AMD EPYC).", "PBEsol+U single point with band energies, 4 runs (56 atoms, 72 k-points, spin-polarised): from 27 s (bands at 4 k-points) to 81 s (bands at 54 k-points) on 16 vCPUs (AMD EPYC), summing to 3.3 min.", "PBEsol+U DFPT permittivity and Born charges with their ground state (56 atoms, 54 k-points, further k-points of its own for the field's response, spin-polarised): 2.9 min on 16 vCPUs (AMD EPYC).", "phono3py and FourPhonon, phonon Boltzmann transport with three-phonon scattering and randomly sampled four-phonon processes, after a fit of force constants to given forces (28 atoms, 325 three-phonon q-points): 7.0 min on 16 vCPUs (AMD EPYC).", "Together these used 38 vCPU-hours."]}}